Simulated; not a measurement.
{"formula": "CuZn2AsO6", "space_group": "C2/c", "property": "spin–orbit splittings at the band edges", "method": {"name": "r²SCAN with spin–orbit coupling", "program": "dft", "known_error": "In our tests on 11 semiconductors with no atom heavier than tellurium, r²SCAN's split-off energies were typically 5% under the measured ones (in Carrier and Wei, arXiv:cond-mat/0403409), while its gaps are usually too narrow, and its spin splittings have had only one test against measurement (Sakano et al., arXiv:1205.3005)."}, "notes": ["The bands, and so the gap, were made self-consistent with spin–orbit coupling, with no atom moved.", "The crystal has an inversion, which with time reversal keeps every level twofold, so no band's spins are split.", "Coordinates of k are in the reciprocal axes of the conventional cell.", "The remaining notes are on the crystal's structure and ground state.", "The gap of an oxide of Zn, Cd, In or tetravalent Sn in r²SCAN is often half the real one."], "structure": {"cell": {"a": 9.384, "b": 8.365, "c": 5.327, "beta": 92.25}, "sites": [["Cu", "4e", 0, 0.0856, 0.25], ["Zn", "8f", 0.1814, 0.4002, 0.2879], ["As", "4e", 0, 0.7456, 0.25], ["O", "8f", 0.0942, 0.2402, 0.0693], ["O", "8f", 0.1113, 0.0844, 0.6441], ["O", "8f", 0.1281, 0.3919, 0.6427]], "relaxed_in": "r²SCAN", "starting_structure": "a calculated one from the Alexandria database"}, "values": {"r²SCAN_gap_without_the_coupling_eV": 0.78, "r²SCAN_gap_with_the_coupling_eV": 0.78, "valence_top_at": "near k = (0.92, 0, 0.15)", "conduction_bottom_at": "zone-boundary point k = (0.5, 0.5, 0)", "valence_spin_splitting_meV": 0, "valence_spin_splitting_coefficient_α_eV_Å": 0, "conduction_spin_splitting_meV": 0, "conduction_spin_splitting_coefficient_α_eV_Å": 0}, "ground_state": {"method": "r²SCAN", "program": "dft", "energy_above_hull_meV_per_atom": 49, "magnetic_order": "none"}, "notes_on_the_results": {"notes": ["Without the coupling, neither edge is a threefold level that lies clear of the other bands, so no split-off energy is given."]}, "run_times": {"this_property": ["r²SCAN+SOC single point with band energies (20 atoms, 80 k-points, with a search for the band edges over many further k-points): 25 s on 16 vCPUs (AMD EPYC)."]}}